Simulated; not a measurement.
{"formula": "C6H9Cl3O3", "space_group": "P2_1", "property": "electric field gradients and quadrupole couplings", "method": {"name": "r²SCAN+rVV10", "program": "dft", "known_error": "In our tests on 74 crystals, 83 quadrupole couplings of various elements lay typically 10% from the measured ones, and within 25% four times in five, though small ones can be far off."}, "notes": ["The gradients are for atoms at rest. Vzz is the tensor's principal value of largest size. A coupling is the size of eQVzz/h, for the isotope's tabulated quadrupole moment Q (Stone, IAEA, INDC(NDS)-0833, 2021). A site's number counts its element's sites in the structure's order.", "Our tests had no ²H. Where water or a CH₃, NH₃ or NH₄ group turns, a measured coupling is an average, and can be far smaller.", "The remaining notes are on the crystal's structure and ground state.", "In a crystal of molecules, the gap in r²SCAN+rVV10 was typically 35 to 45% narrower than by G₀W₀ in our tests."], "caution": "Some of these results are doubtful; see the notes after them.", "values": {"sites": {"C1": {"Vzz_1e21_V_per_m2": 0.71, "asymmetry": 0.52}, "C2": {"Vzz_1e21_V_per_m2": 0.75, "asymmetry": 0.47}, "C3": {"Vzz_1e21_V_per_m2": 5.4, "asymmetry": 0.14}, "C4": {"Vzz_1e21_V_per_m2": 3.43, "asymmetry": 0.81}, "C5": {"Vzz_1e21_V_per_m2": -2.42, "asymmetry": 0.87}, "C6": {"Vzz_1e21_V_per_m2": -3.06, "asymmetry": 0.06}, "H1": {"Vzz_1e21_V_per_m2": 2.82, "asymmetry": 0.04, "isotope": "2H", "quadrupole_coupling_size_MHz": 0.195, "highest_NQR_line_MHz": 0.148}, "H2": {"Vzz_1e21_V_per_m2": 2.79, "asymmetry": 0.03, "isotope": "2H", "quadrupole_coupling_size_MHz": 0.193, "highest_NQR_line_MHz": 0.146}, "H3": {"Vzz_1e21_V_per_m2": 2.79, "asymmetry": 0.03, "isotope": "2H", "quadrupole_coupling_size_MHz": 0.193, "highest_NQR_line_MHz": 0.146}, "H4": {"Vzz_1e21_V_per_m2": 2.77, "asymmetry": 0.03, "isotope": "2H", "quadrupole_coupling_size_MHz": 0.191, "highest_NQR_line_MHz": 0.145}, "H5": {"Vzz_1e21_V_per_m2": 2.8, "asymmetry": 0.05, "isotope": "2H", "quadrupole_coupling_size_MHz": 0.193, "highest_NQR_line_MHz": 0.147}, "H6": {"Vzz_1e21_V_per_m2": 2.63, "asymmetry": 0.07, "isotope": "2H", "quadrupole_coupling_size_MHz": 0.182, "highest_NQR_line_MHz": 0.14}, "H7": {"Vzz_1e21_V_per_m2": 2.81, "asymmetry": 0.03, "isotope": "2H", "quadrupole_coupling_size_MHz": 0.194, "highest_NQR_line_MHz": 0.147}, "H8": {"Vzz_1e21_V_per_m2": 2.51, "asymmetry": 0.03, "isotope": "2H", "quadrupole_coupling_size_MHz": 0.173, "highest_NQR_line_MHz": 0.132}, "H9": {"Vzz_1e21_V_per_m2": 3.45, "asymmetry": 0.14, "isotope": "2H", "quadrupole_coupling_size_MHz": 0.238, "highest_NQR_line_MHz": 0.187}, "O1": {"Vzz_1e21_V_per_m2": 14.6, "asymmetry": 0.27, "isotope": "17O", "quadrupole_coupling_size_MHz": 9.04, "highest_NQR_line_MHz": 2.67}, "O2": {"Vzz_1e21_V_per_m2": -14.3, "asymmetry": 0.05, "isotope": "17O", "quadrupole_coupling_size_MHz": 8.85, "highest_NQR_line_MHz": 2.65}, "O3": {"Vzz_1e21_V_per_m2": 16.8, "asymmetry": 0.9, "isotope": "17O", "quadrupole_coupling_size_MHz": 10.4, "highest_NQR_line_MHz": 2.79}, "Cl1": {"Vzz_1e21_V_per_m2": 38.9, "asymmetry": 0.02, "Vzz_axis": "towards a neighbouring C", "isotope": "35Cl", "quadrupole_coupling_size_MHz": 76.8, "highest_NQR_line_MHz": 38.4}, "Cl2": {"Vzz_1e21_V_per_m2": 38.5, "asymmetry": 0.01, "Vzz_axis": "towards a neighbouring C", "isotope": "35Cl", "quadrupole_coupling_size_MHz": 76.0, "highest_NQR_line_MHz": 38.0}, "Cl3": {"Vzz_1e21_V_per_m2": 39.4, "asymmetry": 0.03, "Vzz_axis": "towards a neighbouring C", "isotope": "35Cl", "quadrupole_coupling_size_MHz": 77.8, "highest_NQR_line_MHz": 38.9}}}, "structure": {"cell": {"a": 8.525, "b": 5.595, "c": 10.719, "beta": 110.2}, "sites": [["C", "2a", 0.056, 0, 0.3875], ["C", "2a", 0.0867, 0.5473, 0.8615], ["C", "2a", 0.1051, 0.488, 0.73], ["C", "2a", 0.3164, 0.6048, 0.6437], ["C", "2a", 0.4386, 0.8012, 0.6356], ["C", "2a", 0.4333, 0.361, 0.2237], ["H", "2a", 0.0091, 0.4124, 0.8856], ["H", "2a", 0.0344, 0.9632, 0.4803], ["H", "2a", 0.0267, 0.7209, 0.8575], ["H", "2a", 0.1145, 0.1751, 0.3941], ["H", "2a", 0.1438, 0.8673, 0.3755], ["H", "2a", 0.1663, 0.3154, 0.734], ["H", "2a", 0.2083, 0.5494, 0.9406], ["H", "2a", 0.3697, 0.9673, 0.599], ["H", "2a", 0.4439, 0.3444, 0.4907], ["O", "2a", 0.2207, 0.67, 0.7113], ["O", "2a", 0.311, 0.412, 0.5908], ["O", "2a", 0.4807, 0.2137, 0.4466], ["Cl", "2a", 0.2701, 0.5399, 0.2442], ["Cl", "2a", 0.3438, 0.0929, 0.1401], ["Cl", "2a", 0.4721, 0.0222, 0.8742]], "relaxed_in": "r²SCAN+rVV10", "starting_structure": "a measured one from the Crystallography Open Database"}, "ground_state": {"method": "r²SCAN+rVV10", "program": "dft", "energy_above_hull_meV_per_atom": 253, "magnetic_order": "none"}, "notes_on_the_results": {"notes": ["By Löwdin's projections, Cl1's p orbital along the axis of Vzz holds 1.24 electrons, and the two across it 1.94 each on average; Cl2's p orbital along the axis of Vzz holds 1.24 electrons, and the two across it 1.94 each on average; Cl3's p orbital along the axis of Vzz holds 1.23 electrons, and the two across it 1.94 each on average. These counts move charge from anions to cations, so they compare only between sites with like neighbours, and to about 0.03 electron. In our tests such counts followed large changes of a gradient, but not always those of about 10%.", "Where the asymmetry is near 1, Vzz's sign and axis say little."]}, "run_times": {"this_property": ["r²SCAN+rVV10 single point with electric field gradients (42 atoms, 96 k-points): 21 s on 16 vCPUs (AMD EPYC).", "r²SCAN+rVV10 single point (42 atoms, 96 k-points): 40 s on 16 vCPUs (AMD EPYC).", "Together these used 16 vCPU-minutes."]}}